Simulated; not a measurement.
{"material": "amorphous In₇₀Sn₃₀ oxide", "nominal_atomic_percent": {"In": 26.42, "O": 62.26, "Sn": 11.32}, "how_its_cells_were_made": "The learned potential PET-MAD-S 1.6 cooled 6 melts of about 98 atoms (starting temperature 3500 to 3900 K) at 85 to 260 K/ps, with its pressure corrected to DFT's, to 45% of their starting temperature, and then to 300 K in a few ps. VASP, in r²SCAN+rVV10 without spin, then relaxed each glass's atoms and volume at 0 K. Springs kept the hot anions from pairing. So fast a quench leaves more disorder than a real glass has, and the composition may really crystallise or unmix.", "cell": "Number 2 of 6. One cell's values scatter about the glass's.", "atoms_in_the_cell": {"In": 26, "O": 61, "Sn": 11}, "structure": {"method": "A learned potential's quench, last relaxed in r²SCAN+rVV10 by our DFT code.", "cubic_cell_side_angstrom": 10.924, "positions_angstrom": {"In": [[1.85, 8.26, 6.07], [8.74, 5.05, 2.84], [5.32, 1.72, 1.21], [3.44, 0.01, 4.12], [0.38, 5.85, 0.73], [6.59, 5.06, 6.22], [6.9, 6.1, 10.62], [10.03, 4.88, 5.84], [0.2, 3.03, 3.34], [3.76, 7.59, 8.69], [9.08, 3.68, 8.79], [4.36, 2.8, 6.47], [4.73, 9.57, 0.8], [1.35, 3.99, 9.11], [4.93, 8.33, 5.61], [3.6, 10.84, 8.58], [8.59, 8.6, 0.78], [1.96, 1.14, 1.12], [6.74, 0.67, 6.48], [9.07, 8.17, 4.56], [1.27, 2.02, 6.42], [6.28, 6.86, 2.86], [3.63, 3.81, 3.34], [10.35, 10.2, 6.63], [8.76, 1.6, 1.17], [1.43, 8.67, 0.34]], "O": [[1.7, 6.54, 4.7], [1.36, 2.33, 10.41], [4.83, 10.71, 2.62], [6.54, 8.91, 1.68], [9.59, 6.25, 4.38], [0.62, 5.66, 7.25], [7.38, 4.26, 9.85], [3.81, 0.59, 0.26], [0.08, 9.09, 4.85], [1.76, 10.61, 2.71], [2.96, 8.95, 4.46], [9.43, 1.98, 10.16], [3.94, 4.47, 5.23], [0.91, 3.81, 5.21], [9.21, 3.39, 4.32], [6.98, 8.36, 4.23], [6.23, 7.21, 6.91], [6.32, 2.67, 5.62], [7.59, 1.97, 8.08], [1.66, 0.54, 7.97], [3.29, 6.75, 6.86], [2.14, 2.55, 2.67], [0.02, 0.79, 5.22], [3.06, 1.56, 5.39], [10.49, 1.29, 2.31], [8.43, 4.49, 7.0], [10.86, 2.68, 8.01], [10.55, 4.45, 1.96], [10.38, 7.74, 10.7], [3.61, 9.24, 7.15], [6.91, 5.13, 4.13], [8.51, 9.26, 6.29], [1.81, 7.49, 9.54], [4.56, 7.06, 3.95], [0.93, 10.61, 10.82], [6.9, 10.18, 8.17], [8.15, 6.63, 1.54], [9.75, 10.84, 8.48], [9.13, 6.99, 7.83], [5.68, 5.59, 1.34], [7.85, 3.32, 2.01], [2.12, 5.09, 10.66], [9.22, 9.51, 2.82], [8.63, 10.56, 0.15], [10.52, 5.15, 9.69], [3.04, 5.42, 2.21], [7.44, 7.96, 9.89], [5.43, 10.4, 5.2], [5.26, 2.66, 3.03], [0.5, 8.66, 7.54], [0.94, 7.45, 2.03], [7.8, 0.65, 4.64], [3.32, 8.16, 1.31], [4.84, 6.27, 9.84], [4.9, 1.45, 8.01], [2.53, 3.6, 7.42], [4.64, 3.38, 10.75], [4.32, 9.3, 9.73], [5.39, 4.2, 7.72], [6.57, 1.48, 10.46], [7.1, 0.91, 2.24]], "Sn": [[10.85, 10.58, 3.47], [2.71, 7.31, 3.09], [10.88, 7.07, 8.73], [3.97, 5.23, 0.38], [7.65, 8.28, 7.88], [0.25, 1.01, 9.4], [2.28, 5.2, 6.1], [7.25, 2.57, 3.82], [6.72, 10.22, 3.41], [5.95, 2.96, 9.19], [8.0, 0.46, 9.39]]}}, "density": {"method": "The volume that VASP's r²SCAN+rVV10 gave after the learned potential's quench.", "known_error": "It was 4% from the measured density (root mean square) in 45 oxide glasses and dense films.", "g_per_cm3": 6.71}, "thermal_conductivity": {"method": "Calculated by the harmonic theory of Allen and Feldman, in r²SCAN+rVV10 without spin, by our plane-wave PAW DFT code. That relaxed the cell's atoms again at its volume, to 0.003 eV/Å, and found its force constants by perturbation theory, at 500 eV and Γ. They were interpolated to 4×4×4 wavevectors, with the long-ranged forces of the Born charges. A mode's diffusivity sums its couplings to the others by the heat flux, and we gave that sum's delta function a Gaussian's standard deviation of 1 meV, which is four spacings of the lower half of the modes. The modes have Bose–Einstein statistics, and the structure is frozen at every temperature. Anharmonicity, the long free paths of sound waves, any electrons' heat and a film's interfaces are left out.", "known_error": "It usually reads low, and it failed its check on films. For about 55 bulk oxide glasses at room temperature, it gave a median 0.8 of the measured value, and 0.65 to 1.1 for eight in ten. About a quarter of those were measured as diffusivities, which we multiplied by our own heat capacities. For 19 oxide and nitride films the median was 0.8 too, but that range was 0.5 to 1.6, and it predicted the changes between one laboratory's films no better than assuming none. In–Zn and In–Ga–Zn oxides read 0.45 to 0.75, and no oxide of Hf or Zr could be checked. Other temperatures are nearly unchecked, and the cold values can be much lower still, as Si₃N₄'s was at 100 K.", "at_300_k_w_per_m_k": 0.738, "along_x_y_and_z_at_300_k_w_per_m_k": [0.682, 0.714, 0.818], "by_temperature_w_per_m_k": {"100 K": 0.419, "150 K": 0.546, "200 K": 0.634, "250 K": 0.695, "300 K": 0.738, "400 K": 0.789, "500 K": 0.817, "600 K": 0.833}}, "dielectric_response": {"method": "Perturbation theory in r²SCAN+rVV10 by our DFT code, on a shifted 2×2×2 mesh, with the ions' part from the harmonic modes at Γ. One soft mode can dominate that part in a cell.", "known_error": "These weren't themselves checked against measurements. In 356 oxide cells both constants were a median 2% above those of a method in VASP, whose static constant erred by about 25% against measured oxides. That one was 1.6 to 1.8 times too high for five of nine films with much La or Zr, and only 0.4 to 0.6 of the four highest measured constants, those of Nb₂O₅, SrTa₂O₆, LaLuO₃ and a bismuth borate.", "electronic_dielectric_constant": 4.38, "static_dielectric_constant": 15.7, "mean_born_charges_e": {"In": 3.28, "O": -2.12, "Sn": 4.0}}, "notes_on_the_results": {"remarks": ["5 of the 6 melts showed Bragg peaks at first, and ended amorphous only when cooled again, faster."]}, "run_times": ["r²SCAN+rVV10 relaxation, perturbation theory with a field and Allen–Feldman sums in our DFT code (98 atoms): 763 s on 16 vCPUs (AMD EPYC)."]}